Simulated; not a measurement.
{"material": "I4₁md NbAs(001) on I4/mmm TiGa₃(001)", "family": "joints between two conductors", "design": {"substrate": "TiGa3", "film": "NbAs", "fit": 1}, "method": "One abrupt interface between two stoichiometric slabs in vacuum, at 0 K, with the film strained to the substrate. Indices are on the axes of each space group's standard setting. Each crystal was relaxed beforehand in r²SCAN+rVV10 in VASP. The learned potential PET-MAD ranked its faces and endings, and with D3 chose the arrangement, and but for magnetic metals and some other magnets set the film's thinning and inner displacements and each slab's far face, which DFT holds as they are. On earlier builds of our DFT code (PAW, 480 eV, dipole correction), r²SCAN+rVV10 first relaxed up to 6 Å on each side of the interface, and the same atoms of each slab alone, for up to three pairs of endings. The reported pair is the one that then had the highest work of separation less the cost of its two cuts, which is the potential's less what the bare slabs gain in DFT. The (001) of NbAs is cut with its metal outermost. Wherever its bare slab's outer plane isn't yet wholly of As, the method starts that slab again with its outer bilayer slid and turned over, so that each Nb lies over an atom of As in the next bilayer, and each As over one of Nb. The film is then joined to the substrate again. PET-MAD, with D3, tries 48 placings of the two relaxed slabs as rigid bodies, and r²SCAN+rVV10 relaxes the best. That cell ends 0.05 J/m² above the first, so the first is reported. In the reported joined cell, NbAs's outer plane is still wholly of Nb. The other bare slab is the search's own, and may not be its lowest.", "check_against_measurements": {"summary": "The works were compared with published values for 30 pairs. The 6 pairs of solid elements, whose values rest on estimated surface energies, were 0.27 J/m² off (root mean square), but the 24 of a metal on a carbide, nitride or boride, mostly measured as liquid drops and then raised by 28% (the median by which the solid metals' calculated surface energies exceed their liquids' measured surface tensions), were 1.3 J/m² too high on average, and their differences hardly beat predicting none (1.15 against 1.26 J/m²). The work functions of 41 faces, nearly all of elements, were 0.31 eV off, and 0.11 eV too low on average. Works between other compounds, and the distance, are unchecked. About a fifth of the library was added after this comparison: most of its magnets, ordered alloys and semimetals, every crystal of over 24 atoms, and those with Pr, Nd or a noble gas.", "properties": {"work of separation": {"bar": "missed, with an error in a change of 1.18 J/m², against a bar of 0.45 and 1.44 for predicting no change", "least_change_taken_as_resolved": "1.45 J/m²"}, "contact potential": {"bar": "missed, with an error in a change of 0.41 eV, against a bar of 0.30 and 0.82 for predicting no change", "least_change_taken_as_resolved": "0.45 eV"}}}, "warnings": ["Nothing tests how far the two crystals would react in time, or whether this interface could be grown. Other faces, endings or oxygen contents can give very different values."], "caution": "Some of these results are doubtful; see the notes after them.", "substrate": {"formula": "TiGa3", "space_group": "I4/mmm", "lattice_lengths_A": [3.751, 3.751, 8.709], "face": "(001)", "cells_in_the_ending": 1, "outer_planes_before_relaxing": "TiGa, Ga₂ at 2.2 Å", "on_the_relaxed_bare_face": "each element's outermost atom lies at a depth of 0.0 Å for Ga and 0.4 Å for Ti", "bare_work_function_eV": 4.35}, "film": {"formula": "NbAs", "space_group": "I4_1md", "lattice_lengths_A": [3.454, 3.454, 11.718], "face": "(001)", "cells_in_the_ending": 1, "outer_planes_before_relaxing": "Nb, As at 1.0 Å, Nb at 2.9 Å", "on_the_relaxed_bare_face": "each element's outermost atom lies at a depth of 0.0 Å for As and 1.1 Å for Nb", "note": "The lattice lengths are the unstrained crystal's, and the bare levels the strained film's.", "bare_work_function_eV": 4.39}, "fit": "5 cells of NbAs(001) on 4 of TiGa₃(001), with [120] along [100], in 56.3 Å² and 88 atoms; the film is strained by −2.9% and −2.9% in the plane and +3.2% along its normal", "values": {"work_of_separation_J_per_m2": 2.11, "shortest_distance_across_A": null, "contact_potential_eV": 0.04}, "standard_errors": {"work_of_separation_J_per_m2": 0.06, "shortest_distance_across_A": null, "contact_potential_eV": 0.11}, "definitions": {"work_of_separation_J_per_m2": "The energy to part the interface into two relaxed slabs, with the film still strained.", "shortest_distance_across_A": "The shortest distance between an atom of the substrate and one of the film.", "contact_potential_eV": "The film's work function less the substrate's, on the bare faces that join.", "standard_errors": "Rough allowances for tied endings, a field in a slab, charge in r²SCAN's bands or a semimetal's gap on the k-mesh. They aren't statistical, and leave out the method's own error."}, "search": ["the learned potential PET-MAD, with D3's dispersion, relaxed 32 placings of 2 pairs of endings, and has a work of separation of 4.44 J/m² for this one, against its own bare slabs", "TiGa₃ ends, before relaxing and in one cell of its face, in TiGa, Ga₂ at 2.2 Å", "NbAs ends, before relaxing and in one cell of its face, in Nb, As at 1.0 Å, Nb at 2.9 Å"], "other_endings": ["ranked 0.10 J/m² behind, before the first pair was started again, was the pair with TiGa₃ ending in Ga₂, TiGa at 2.2 Å", "only the first pair of endings was started again, so the others' values aren't given", "another pair of endings tied with the first, in that ranking or in the potential's alone"], "bonding": null, "structure": {"cell_A": [[7.501, 0.0, 0.0], [0.0, 7.501, 0.0], [0.0, 0.0, 38.4]], "symbols": "Ga Ga Ti Ga Ga Ga Ti Ga Ga Ga Ti Ga Ga Ga Ti Ga Ga Ga Ti Ga Ga Ga Ti Ga Ga Ga Ti Ga Ga Ga Ti Ga Ga Ga Ti Ga Ga Ga Ti Ga Ga Ga Ti Ga Ga Ga Ti Ga As Nb As Nb As Nb As Nb As Nb As Nb As Nb As Nb As Nb As Nb As Nb As Nb As Nb As Nb As Nb As Nb As Nb As Nb As Nb As Nb", "substrate_atoms": 48, "positions_from_the_learned_potential_A": [[1.88, 3.75, 7.66], [3.75, 1.88, 7.67], [3.75, 3.75, 9.91], [1.88, 1.87, 9.8], [3.75, 1.88, 12.01], [1.88, 3.75, 12.01], [1.88, 1.87, 14.17], [3.75, 3.76, 14.18], [1.85, 3.8, 16.36], [3.66, 1.88, 16.31], [0.01, 0.04, 18.46], [1.88, 1.87, 18.57], [1.88, 0.0, 7.66], [3.75, 5.63, 7.67], [3.75, 7.5, 9.91], [1.88, 5.62, 9.8], [3.75, 5.63, 12.01], [1.88, 0.0, 12.01], [1.88, 5.63, 14.16], [3.75, 7.49, 14.18], [1.9, 7.45, 16.36], [3.7, 5.61, 16.36], [7.46, 3.76, 18.46], [1.87, 5.62, 19.1], [5.63, 3.75, 7.66], [0.0, 1.88, 7.67], [0.0, 3.75, 9.91], [5.63, 1.87, 9.8], [0.0, 1.88, 12.01], [5.63, 3.75, 12.01], [5.62, 1.88, 14.17], [0.01, 3.76, 14.19], [5.63, 3.84, 16.31], [0.09, 1.87, 16.31], [3.8, 7.49, 18.47], [5.62, 1.87, 18.06], [5.63, 0.0, 7.66], [0.0, 5.63, 7.67], [0.0, 7.5, 9.91], [5.63, 5.62, 9.8], [0.0, 5.63, 12.01], [5.63, 0.0, 12.01], [5.63, 5.63, 14.16], [0.01, 7.5, 14.18], [5.62, 7.41, 16.31], [0.05, 5.65, 16.36], [3.74, 3.7, 18.46], [5.62, 5.62, 18.57], [2.61, 4.12, 30.74], [3.36, 6.37, 29.73], [4.11, 4.87, 27.73], [1.86, 5.62, 26.71], [3.36, 6.37, 24.73], [2.63, 4.1, 23.73], [3.43, 2.63, 21.73], [1.18, 3.35, 20.79], [4.11, 1.12, 30.74], [4.86, 3.37, 29.73], [5.61, 1.87, 27.73], [3.36, 2.62, 26.71], [4.87, 3.37, 24.74], [4.12, 1.12, 23.72], [4.86, 7.18, 21.72], [2.54, 0.38, 20.8], [7.11, 2.62, 30.74], [0.36, 4.87, 29.73], [1.11, 3.37, 27.73], [6.36, 4.12, 26.71], [0.36, 4.87, 24.73], [7.11, 2.61, 23.72], [0.28, 1.11, 21.73], [5.61, 1.87, 20.65], [1.11, 7.12, 30.74], [1.86, 1.87, 29.73], [2.61, 0.37, 27.73], [0.36, 1.12, 26.71], [1.86, 1.87, 24.74], [1.1, 7.13, 23.73], [1.86, 5.62, 21.83], [7.1, 6.3, 20.79], [5.61, 5.62, 30.74], [6.36, 0.37, 29.73], [7.11, 6.37, 27.73], [4.86, 7.12, 26.71], [6.36, 0.36, 24.74], [5.61, 5.62, 23.69], [6.37, 4.05, 21.72], [4.13, 4.93, 20.79]], "relaxed_positions_A": [[1.88, 3.75, 7.66], [3.75, 1.88, 7.67], [3.75, 3.75, 9.91], [1.88, 1.87, 9.8], [3.75, 1.88, 12.01], [1.88, 3.75, 12.01], [1.87, 1.87, 14.21], [3.75, 3.75, 14.21], [1.86, 3.8, 16.44], [3.67, 1.87, 16.37], [0.02, 0.07, 18.55], [1.87, 1.87, 18.59], [1.88, 0.0, 7.66], [3.75, 5.63, 7.67], [3.75, 7.5, 9.91], [1.88, 5.62, 9.8], [3.75, 5.63, 12.01], [1.88, 0.0, 12.01], [1.87, 5.62, 14.2], [3.75, 7.5, 14.21], [1.89, 7.45, 16.44], [3.69, 5.61, 16.44], [7.42, 3.77, 18.56], [1.87, 5.62, 19.16], [5.63, 3.75, 7.66], [0.0, 1.88, 7.67], [0.0, 3.75, 9.91], [5.63, 1.87, 9.8], [0.0, 1.88, 12.01], [5.63, 3.75, 12.01], [5.63, 1.87, 14.18], [0.0, 3.75, 14.21], [5.62, 3.83, 16.37], [0.08, 1.87, 16.37], [3.83, 7.48, 18.56], [5.62, 1.87, 18.15], [5.63, 0.0, 7.66], [0.0, 5.63, 7.67], [0.0, 7.5, 9.91], [5.63, 5.62, 9.8], [0.0, 5.63, 12.01], [5.63, 0.0, 12.01], [5.63, 5.62, 14.21], [0.0, 7.5, 14.21], [5.62, 7.41, 16.37], [0.05, 5.64, 16.44], [3.72, 3.68, 18.55], [5.62, 5.62, 18.61], [2.61, 4.12, 30.87], [3.36, 6.37, 29.87], [4.12, 4.87, 27.87], [1.87, 5.62, 26.84], [3.37, 6.37, 24.85], [2.63, 4.1, 23.82], [3.44, 2.65, 21.78], [1.17, 3.36, 20.85], [4.11, 1.12, 30.87], [4.86, 3.37, 29.87], [5.62, 1.87, 27.87], [3.37, 2.62, 26.84], [4.88, 3.37, 24.85], [4.11, 1.14, 23.8], [4.86, 7.19, 21.79], [2.56, 0.38, 20.85], [7.11, 2.62, 30.87], [0.36, 4.87, 29.87], [1.12, 3.37, 27.87], [6.37, 4.12, 26.84], [0.36, 4.87, 24.85], [7.12, 2.61, 23.8], [0.29, 1.1, 21.78], [5.62, 1.87, 20.71], [1.11, 7.12, 30.87], [1.86, 1.87, 29.87], [2.62, 0.37, 27.87], [0.37, 1.12, 26.84], [1.87, 1.87, 24.86], [1.1, 7.14, 23.82], [1.87, 5.62, 21.91], [7.1, 6.3, 20.85], [5.61, 5.62, 30.87], [6.37, 0.37, 29.87], [7.12, 6.37, 27.87], [4.87, 7.12, 26.84], [6.35, 0.37, 24.85], [5.62, 5.62, 23.79], [6.38, 4.06, 21.79], [4.14, 4.94, 20.85]], "largest_force_eV_per_A": 0.044}, "notes_on_the_results": {"warnings": ["Alone, the slab of NbAs has rearranged, moving an atom of Nb by 2.1 Å. Its bare levels are that slab's, and the work is measured against it.", "The new slab is one more start, and not a search of the face's reconstructions, and the second joined cell is one more placing. A lower joined cell would have a higher work, and could have another line-up and dipole. The comparison with measurements had each search's own bare slabs and joined cell, so it doesn't test a work that is found this way.", "The pairs of endings were ranked before this one was started again, and another could come first if it were too. The standard errors don't allow for that.", "The two joined cells are within 0.15 J/m² of each other, so either may form."], "why_null": "Values of shortest_distance_across_A and bonding that aren't known to be sound are left out."}, "run_times": ["structure search with the learned potential PET-MAD and D3 (88 atoms): 130 s on 16 vCPUs (AMD EPYC).", "r²SCAN+rVV10 relaxation of a slab in our DFT code, 5 runs (40 to 88 atoms): 48 to 114 s each on 16 vCPUs (AMD EPYC).", "r²SCAN+rVV10 single point of a slab in our DFT code, 5 runs (40 to 88 atoms): 28 to 112 s each on 16 vCPUs (AMD EPYC).", "r²SCAN+rVV10 single point of a slab in our DFT code, 2 runs (88 atoms): 80 to 114 s each on 16 vCPUs (AMD EPYC, Intel Xeon).", "r²SCAN+rVV10 single point of a slab in our DFT code, 3 runs (40 to 48 atoms): 38 to 72 s each on 8 vCPUs (AMD EPYC, Intel Xeon).", "r²SCAN+rVV10 relaxation of a slab in our DFT code, 2 runs (40 to 88 atoms): 47 to 187 s each on 8 vCPUs (AMD EPYC).", "search of a film's placings with the learned potential PET-MAD and D3 (88 atoms): 58 s on 16 vCPUs (AMD EPYC)."]}